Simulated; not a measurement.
{"formula": "CdSiP2", "space_group": "I-42d", "property": "core-level binding energy in X-ray photoemission", "of": {"line": "Cd 3d5/2"}, "method": {"name": "HSE06 without the valence electrons' spin–orbit coupling, with a core electron taken out of one atom in a supercell of 64 atoms, and the valence electrons relaxed (ΔSCF)", "program": "dft", "known_error": "In our tests without moments, this calculation in HSE06 put 15 measured lines of elements past Ti too low by 0.4 to 2.8 eV, so only differences between one element's crystals should be set against measurements."}, "notes": ["The hole leaves the supercell charged. The DFT code adds 0.19 eV for its periodic images, with the electrons' permittivity of 9.4 to 9.7 that it gives in r²SCAN.", "Counted from the valence band's top, an energy tells as much of that top as of the atom's charge, and a spectrum that is counted from the Fermi level would lie higher.", "The energies are the calculation's own, with no measured line to set their scale. In the supercell, the DFT code's search for a lower state of the electrons was off. Satellites, vibrations and surfaces are left out.", "The remaining notes are on the crystal's structure and ground state.", "The gap in r²SCAN is typically 20 to 30% too narrow, by our tests."], "values": {"binding_energy_from_the_valence_band_top_eV": 401.81, "counted_from": "the valence band's top"}, "structure": {"cell": {"a": 5.694, "c": 10.482}, "sites": [["Cd", "4a", 0, 0, 0], ["Si", "4b", 0, 0, 0.5], ["P", "8d", 0.2962, 0.25, 0.125]], "relaxed_in": "r²SCAN", "starting_structure": "a calculated one from the Open Quantum Materials Database"}, "ground_state": {"method": "r²SCAN", "program": "dft", "energy_above_hull_meV_per_atom": 0, "magnetic_order": "none"}, "notes_on_the_results": {"notes": ["The same calculation in plain r²SCAN gives 404.38 eV. Part of that difference is the core's own, and alike in all of the element's crystals."]}, "run_times": {"this_property": ["HSE06 single point (8 atoms, 72 k-points): 16 s on 16 vCPUs (AMD EPYC).", "r²SCAN DFPT permittivity and Born charges with their ground state (8 atoms, 5×5×5 k-mesh, 5×5×5 k-mesh for the density and further k-points of its own for the field's response): 12 s on 16 vCPUs (AMD EPYC).", "pydefect, image-charge correction: 1 s on 4 vCPUs (AMD EPYC).", "HSE06 ΔSCF core-level binding energy from a ground state and a spin-polarised core-hole run (64 atoms, 9 k-points): 25 min on 32 vCPUs (AMD EPYC).", "r²SCAN single point (8 atoms, 72 k-points): 4 s on 4 vCPUs (AMD EPYC).", "r²SCAN ΔSCF core-level binding energy from a ground state and a spin-polarised core-hole run (64 atoms, 9 k-points): 78 s on 16 vCPUs (AMD EPYC).", "Together these used 14 vCPU-hours."]}}